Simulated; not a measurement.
{"material": "amorphous Sb₂₇As₁₈Se₅₅", "family": "infrared chalcogenide glasses", "design": {"base": "Se", "second": "Sb", "second_percent": 27, "third": "As", "third_percent": 18, "fourth": null, "fourth_percent": 0}, "nominal_atomic_percent": {"As": 18.0, "Sb": 27.0, "Se": 55.0}, "method": "One cell of this glass, which learned potentials quenched from the melt and DFT then relaxed. One cell's values scatter about the glass's. The melts were cooled under a load, which was chosen to bring six trial glasses near their measured densities. So fast a quench leaves more disorder than a real glass has, and the composition may really crystallise or unmix. VASP then calculated the cells in r²SCAN+rVV10 at one k-point, without spin. A cell counts as relaxed if no force is over 0.15 eV/Å. A learned potential proposes how the ions follow a strain or a field, and directions in which it slides are pinned. That can leave one cell's modulus a fifth too high. The moduli are Voigt's averages, an upper bound. Neighbours are counted within 0.4 Å of the sum of their covalent radii but not across four-membered rings, and their means are over the atoms. The mean bond length averages each kind of bond's median. The formation energy is from the elements' crystals and molecules, whose runs had their own cutoff and k-meshes, with no correction. The electrons' responses are plain r²SCAN's. The spectrum is of independent electrons on a finer mesh, with the empty bands raised by HSE06's shift. Tauc's line is fitted where α is 100,000 to 400,000 per cm. The index is at 1550 nm, from that spectrum alone. The index leaves out the defects' absorption, below the Tauc gap or under 0.25 eV in r²SCAN. A nearly gapless cell's index can be a fifth from the others'.", "check_against_measurements": {"summary": "Against measurements on chalcogenide films and glasses, this method's mean error, and its root-mean-square error in a change, were: density 3% low and 4% (32 cases, and 1 with no value); Young's modulus 14% low and 20% (32 cases); index 7% high and 11% (18 cases); dielectric constant κ 4% high and 24% (8 cases, and 2 with no value); Tauc gap 22% low and 29% (27 cases). Over amorphous materials of all sorts, they were 1% high and 2% for 50 bond lengths, and 1% high and 13% for 53 coordination numbers. Between like materials the Tauc gap did no better than predicting no change. There were too few cases to judge dielectric constant κ. No formation energy or thermal conductivity was compared.", "properties": {"density": {"bar": "met", "least_change_taken_as_resolved": "10%"}, "Young's modulus": {"bar": "missed, with an error in a change of 20%, against a bar of 13% and 44% for predicting no change", "least_change_taken_as_resolved": "22%"}, "refractive index": {"bar": "missed, with an error in a change of 11%, against a bar of 3.5% and 22% for predicting no change", "least_change_taken_as_resolved": "13%"}, "mean bond length": {"bar": "missed, with an error in a change of 2.7% among films, against a bar of 2% and 22% for predicting no change", "least_change_taken_as_resolved": "4%"}, "mean coordination number": {"bar": "missed, with an error in a change of 13% (15% among films), against a bar of 10% and 69% for predicting no change", "least_change_taken_as_resolved": "17%"}}, "failed": {"Tauc gap, between like materials": "an error in a change of 29%, against a bar of 9% and 24% for predicting no change"}}, "atoms_in_the_cell": {"As": 18, "Sb": 26, "Se": 54}, "density_g_per_cm3": 5.048, "youngs_modulus_gpa": 19.397, "mean_coordination": 2.531, "mean_bond_length_angstrom": 2.582, "formation_energy_ev_per_atom": -0.117, "bulk_modulus_gpa": 15.762, "shear_modulus_gpa": 7.49, "failures": [], "structure_from_the_learned_potential": {"cubic_cell_side_angstrom": 14.216, "positions_angstrom": {"As": [[11.016, 6.177, 7.675], [8.487, 4.841, 2.111], [7.727, 7.105, 9.85], [11.726, 6.365, 0.512], [3.437, 7.818, 2.83], [9.034, 6.039, 11.735], [7.205, 8.964, 11.451], [12.526, 6.826, 10.443], [7.363, 10.871, 5.501], [5.473, 8.6, 7.917], [7.772, 11.328, 0.018], [13.571, 9.301, 6.365], [9.826, 6.874, 1.987], [1.781, 4.376, 0.228], [12.156, 5.407, 4.105], [12.159, 1.665, 2.939], [10.946, 7.231, 5.412], [9.428, 3.11, 0.606]], "Sb": [[4.45, 9.718, 0.112], [13.535, 1.97, 11.191], [1.891, 6.917, 11.576], [5.299, 1.339, 8.783], [10.541, 11.056, 7.647], [4.015, 13.747, 2.45], [9.035, 11.866, 2.332], [6.856, 0.466, 5.18], [11.481, 12.924, 13.784], [2.385, 13.263, 12.491], [3.664, 2.775, 4.348], [9.182, 3.911, 4.509], [1.121, 11.01, 3.321], [2.588, 6.532, 7.378], [12.638, 13.064, 5.502], [4.519, 1.942, 13.383], [5.602, 5.237, 1.015], [7.238, 12.41, 9.057], [8.557, 2.503, 10.575], [2.458, 11.086, 6.92], [1.782, 0.529, 8.584], [0.099, 10.473, 13.415], [11.305, 0.223, 9.012], [5.633, 5.52, 10.384], [0.33, 2.708, 5.856], [9.601, 9.62, 13.33]], "Se": [[4.268, 0.297, 5.383], [0.068, 10.956, 7.988], [3.764, 11.201, 2.898], [1.99, 1.928, 14.117], [1.376, 8.932, 5.028], [9.803, 1.434, 2.354], [6.806, 3.629, 8.879], [12.402, 10.552, 4.655], [10.882, 8.11, 9.19], [2.048, 5.25, 9.573], [2.994, 3.606, 6.692], [14.188, 8.541, 10.798], [0.751, 12.856, 0.263], [12.768, 2.499, 8.793], [4.722, 13.478, 14.022], [6.751, 3.084, 5.062], [7.185, 4.636, 12.489], [3.696, 5.419, 2.869], [11.196, 10.636, 1.097], [9.605, 11.963, 9.992], [8.421, 9.746, 3.672], [9.918, 13.001, 6.073], [11.949, 1.923, 5.307], [1.26, 2.112, 3.507], [3.766, 4.885, 13.211], [11.632, 3.964, 0.147], [8.672, 6.34, 5.397], [6.435, 0.072, 10.743], [10.265, 4.469, 10.401], [0.197, 13.793, 10.446], [13.346, 5.985, 8.319], [12.487, 13.48, 2.951], [12.406, 11.431, 11.862], [9.164, 1.406, 8.254], [2.275, 10.698, 11.949], [3.234, 1.999, 10.202], [3.18, 8.857, 8.724], [13.258, 6.642, 2.329], [5.638, 8.307, 2.039], [1.368, 12.914, 5.043], [5.182, 6.25, 7.328], [8.887, 13.214, 13.266], [5.709, 2.606, 1.376], [8.429, 9.602, 7.256], [0.272, 5.168, 12.685], [5.855, 10.713, 10.473], [2.307, 8.298, 0.692], [5.241, 9.607, 5.707], [11.163, 0.891, 11.619], [5.284, 7.968, 12.446], [3.413, 12.745, 8.825], [8.288, 7.775, 0.379], [6.65, 13.725, 2.728], [14.184, 5.278, 5.348]]}}, "structure_relaxed_by_dft": {"cubic_cell_side_angstrom": 14.24, "positions_angstrom": {"As": [[11.207, 5.95, 7.377], [8.425, 4.953, 2.129], [7.736, 7.196, 9.82], [11.593, 6.438, 0.318], [3.579, 7.732, 2.895], [9.089, 6.106, 11.639], [7.151, 9.11, 11.365], [12.696, 6.562, 10.242], [7.528, 10.869, 5.561], [5.557, 8.616, 7.992], [7.801, 11.292, 14.198], [13.661, 9.337, 6.355], [9.732, 7.005, 1.88], [1.851, 4.426, 0.29], [12.236, 5.482, 3.793], [12.056, 1.715, 3.005], [11.044, 7.23, 5.258], [9.33, 3.212, 0.616]], "Sb": [[4.45, 9.712, 0.081], [13.661, 1.692, 11.505], [1.821, 6.913, 11.642], [5.06, 1.193, 8.809], [10.638, 11.079, 7.863], [3.958, 13.702, 2.537], [8.985, 11.934, 2.267], [6.903, 0.55, 5.262], [11.403, 12.977, 13.85], [2.412, 13.173, 12.589], [3.544, 2.627, 4.299], [9.13, 4.006, 4.554], [1.073, 10.999, 3.216], [2.629, 6.584, 7.449], [12.71, 13.163, 5.627], [4.534, 1.951, 13.447], [5.728, 5.309, 0.906], [7.299, 12.558, 9.013], [8.453, 2.49, 10.679], [2.574, 11.194, 6.754], [1.513, 0.507, 8.606], [14.201, 10.443, 13.59], [11.366, 0.245, 9.213], [5.645, 5.53, 10.348], [0.237, 3.072, 5.981], [9.808, 9.703, 13.276]], "Se": [[4.327, 0.275, 5.46], [0.247, 10.997, 7.932], [3.724, 11.144, 2.912], [2.108, 1.983, 0.237], [1.416, 8.976, 5.007], [9.672, 1.571, 2.438], [6.642, 3.467, 8.957], [12.398, 10.658, 4.762], [10.915, 7.757, 9.064], [2.113, 5.263, 9.619], [2.993, 3.592, 6.619], [14.114, 8.432, 10.745], [0.655, 12.809, 0.339], [13.001, 2.467, 9.137], [4.681, 13.514, 14.112], [6.731, 3.185, 5.114], [7.287, 4.694, 12.474], [3.887, 5.336, 2.853], [11.241, 10.616, 1.109], [9.571, 11.994, 10.146], [8.568, 9.81, 3.706], [9.984, 13.006, 6.297], [11.938, 2.036, 5.376], [1.078, 1.975, 3.787], [3.766, 4.865, 13.168], [11.56, 4.03, 0.127], [8.722, 6.511, 5.338], [6.373, 0.028, 10.757], [10.022, 4.484, 10.116], [0.118, 13.581, 10.487], [13.558, 5.947, 8.033], [12.341, 13.547, 3.07], [12.411, 11.408, 11.963], [9.223, 1.408, 8.385], [2.433, 10.631, 12.174], [3.012, 1.969, 10.211], [3.238, 8.907, 8.698], [13.194, 6.871, 2.061], [5.735, 8.273, 2.041], [1.336, 12.929, 4.936], [5.229, 6.191, 7.458], [8.771, 13.364, 13.469], [5.957, 2.644, 1.257], [8.604, 9.569, 7.302], [0.259, 5.095, 12.757], [5.792, 10.767, 10.206], [2.371, 8.278, 0.807], [5.482, 9.464, 5.708], [11.172, 0.917, 11.828], [5.275, 8.021, 12.374], [3.312, 12.847, 8.792], [8.269, 7.879, 0.179], [6.602, 13.688, 2.825], [0.093, 5.506, 4.918]]}}, "run_times": ["melt and quench on a learned NEP in LAMMPS, and an anneal on PET-MAD-S 1.6, 6 runs (98 to 102 atoms): 990 to 1,109 s each on 4 vCPUs (AMD EPYC).", "r²SCAN+rVV10 relaxation in VASP, 6 runs (98 to 102 atoms): 647 to 1,372 s each on 16 vCPUs (AMD EPYC, Intel Xeon).", "r²SCAN response to a field in VASP, with no result: 76 s on 16 vCPUs (AMD EPYC).", "r²SCAN+rVV10 elastic constants in VASP, 6 runs (98 to 102 atoms): 628 to 1,619 s each on 16 vCPUs (AMD EPYC, Intel Xeon).", "HSE06 levels in VASP, 4 runs (98 to 102 atoms): 156 to 235 s each on 16 vCPUs (AMD EPYC).", "r²SCAN optical spectrum in VASP, 4 runs (98 to 102 atoms): 544 to 729 s each on 16 vCPUs (AMD EPYC).", "r²SCAN response to a field in VASP, 3 runs (98 to 102 atoms): 1,453 to 2,838 s each on 16 vCPUs (AMD EPYC).", "r²SCAN+rVV10 force constants in VASP, 3 runs (98 to 102 atoms): 597 to 825 s each on 16 vCPUs (AMD EPYC)."]}